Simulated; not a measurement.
{"subject": "Diffusion of one Cr adatom at a close-packed step of W(110)", "series": ["Adatoms at a close-packed step of W(110), in which the adatom changes", "Cr adatoms at a close-packed step of metals' bcc (110) faces, in which the substrate's metal changes"], "substrate": "The cell has W₈₀ and one adatom, in 10.95 × 11.83 Å at 90°, and is 24.8 Å high. It was cut from the bcc crystal (a = 3.162 Å in r²SCAN+rVV10), with close-packed rows along x, and its lowest 40 atoms are held. The slab is the vicinal (5 4 1) face, whose straight steps have no kinks and lie only four or five rows apart. The clean slab was relaxed in each semilocal method, also from one random shake, which found nothing lower by over 0.02 eV. No other reconstruction was tried, whatever the real face does.", "method": {"r²SCAN+rVV10": "Plane-wave PAW in the DFT code, with a cutoff of 510 eV (the middle of a smooth one), 3 × 3 k-points centred on Γ, Gaussian smearing of 0.15 eV extrapolated to zero, and a dipole correction. Spin is collinear, with a free moment. Each site and saddle is converged to 0.03 eV/Å on DFT's own forces, and each saddle's DFT curvature along its path is negative or nearly zero, unless a doubt says otherwise. Forces had an SCF tolerance of 1e-6 eV an atom, which is looser than the default. Each energy had the default, and the program's search for lower electronic states. In a magnetic slab that search keeps the order of the slab's moments.", "PBEsol": "Converged in the same way at its own lattice constant (-0.2%), with a cutoff of 420 eV. Its points began at r²SCAN+rVV10's, and it had no search of its own for other sites or paths.", "RPBE": "Converged in the same way at its own lattice constant (+1.1%), with a cutoff of 420 eV. Its points began at r²SCAN+rVV10's, and it had no search of its own for other sites or paths.", "search": "The learned potential PET-OMat-S v1.0.0 and then PET-MAD-S v1.6.0, corrected to this case's 267 r²SCAN+rVV10 points, proposed the structures. From 26 unlike places it found 4 sites and traced 3 paths between sites, and 4 exchanges with one surface atom, of which DFT followed the lowest if it came within about 0.6 eV of the hops. Every energy here is DFT's, but which sites a saddle joins, and the stability of each point in other directions, rest on that corrected potential. An exchange that DFT didn't follow can still end far below the adatom's lowest site.", "left_out": "The energies have no zero-point or thermal part, and no spin–orbit coupling. The cell is neutral, and the surface has no defects but those named."}, "known_errors": ["Against 5 measured barriers along steps, r²SCAN+rVV10's median error is 35% (0.27 eV), and against 10 measured Ehrlich–Schwoebel barriers it is 0.15 eV (120% of their mean size), with 0.68 eV the worst. PBEsol's are 39% and 136%, and RPBE's 30% and 98%. Always guessing the median measured value would err by 18% and 0.05 eV (44%), so both miss our marks. It was noticed afterwards that one measured descent probably counts from a trap at the step's brink. Counted so, r²SCAN+rVV10's median error falls to 0.10 eV (85%), which still misses. Real steps have kinks, at which descent can be easier. On flat faces, mostly of metals, r²SCAN+rVV10's barriers have a median error of 26% against 87 measurements, which misses our mark of 20%.", "Against 26 measured adsorption energies of metal atoms, nearly all on metals, r²SCAN+rVV10's median error is 26% (0.53 eV; always guessing the measured median gives 15%), and it binds too strongly in 21. That misses our mark of 10%.", "A harder search from other starts, begun on another potential, was made for 7 random cases of this sort (1 slower one had not ended, and may do worse). It changed none of 27 barriers by over 0.03 eV, and 1 more had a value in only one of the searches. Rearranged structures are only met by chance, and it met one over 0.1 eV below the usual search's lowest in none of those cases.", "In 4 random cases at steps, one more layer with a finer k-mesh and more vacuum changed barriers by a mean of 0.02 eV (4% of their mean size) and at most 0.05 eV, and adsorption energies by a mean of 0.01 eV (1% or less of their mean size) and at most 0.01 eV. It changed one case's Ehrlich–Schwoebel barriers by more, from +0.09 to -0.06 eV by a hop, and from -0.07 to -0.16 by exchange. Wider terraces weren't tried. "], "meanings": "An adsorption energy is from the clean slab and the free atom, and is negative where the atom binds. The terrace's hop runs along the step, between the first and second rows behind the edge's own. A barrier for descending counts from the lowest site at the brink, or from the terrace's if the brink has none. An Ehrlich–Schwoebel barrier is the descent's saddle less that of the terrace's hop. In an exchange the adatom takes the place of an atom of the edge, and pushes it out to the step's foot. Exchange on the terrace and along the foot isn't covered, though on some (100) faces it is the terrace's easier move.", "doubts": ["Some of these results are doubtful; see the notes after them."], "energies_eV": {"barrier for hopping on the terrace": {"r²SCAN+rVV10": 0.408, "RPBE": 0.45}, "barrier for hopping along the step's foot": {"r²SCAN+rVV10": 0.369, "PBEsol": 0.519, "RPBE": 0.398}, "barrier for descending by a hop": {"r²SCAN+rVV10": 0.813, "PBEsol": 1.009, "RPBE": 0.783}, "Ehrlich–Schwoebel barrier, by a hop": {"r²SCAN+rVV10": 0.599, "PBEsol": 0.734, "RPBE": 0.551}, "energy at the step's foot, from the terrace": {"r²SCAN+rVV10": -0.489, "PBEsol": -0.461, "RPBE": -0.384}, "adsorption energy at the step's foot": {"r²SCAN+rVV10": -3.773, "PBEsol": -4.261, "RPBE": -3.349}}, "agreement_between_methods": ["The barrier for hopping along the step's foot spans 0.150 eV among these 3 methods, or 35% of their mean size.", "The adsorption energy at the step's foot spans 0.912 eV among these 3 methods, or 24% of their mean size.", "They agree on the sign of each energy that more than one of them gives."], "rates_per_second": {"about": "At 25, 100, 250 and 400 °C, for crossing one copy of that saddle from the site that its barrier counts from, by transition-state theory with no tunnelling or recrossing. Every method takes r²SCAN+rVV10's prefactors, which treat the adatom alone, on a held slab, as a quantum harmonic oscillator. The prefactors haven't been checked against measurements, and an error of 0.1 eV in a barrier changes a rate 49-fold at 25 °C and 5.6-fold at 400 °C.", "hopping on the terrace": {"prefactor": "2.9e12, 2.9e12, 2.9e12, 2.9e12 (from vibrations of 2.1, 3.5 and 5.6 THz at the site, and 2.8 and 5.3 THz across the saddle)", "r²SCAN+rVV10": "3.7e5, 8.9e6, 3.4e8, 2.5e9", "PBEsol": "1.4e2, 1.7e4, 3.8e6, 7.7e7", "RPBE": "7.1e4, 2.4e6, 1.3e8, 1.2e9", "fastest_over_slowest": "2.6e3, 5.3e2, 88, 33"}, "hopping along the step's foot": {"prefactor": "3.0e12, 3.0e12, 3.0e12, 2.9e12 (from vibrations of 2.8, 3.9 and 5.1 THz at the site, and 3.6 and 5.2 THz across the saddle)", "r²SCAN+rVV10": "1.7e6, 3.1e7, 8.2e8, 5.1e9", "PBEsol": "5.0e3, 2.9e5, 3.0e7, 3.8e8", "RPBE": "5.6e5, 1.2e7, 4.3e8, 3.1e9", "fastest_over_slowest": "3.4e2, 1.1e2, 28, 13"}, "descending by a hop": {"prefactor": "3.0e12, 3.0e12, 3.0e12, 3.0e12 (from vibrations of 1.9, 3.3 and 5.3 THz at the site, and 2.2 and 4.9 THz across the saddle)", "r²SCAN+rVV10": "5.5e-2, 3.2e1, 4.4e4, 2.5e6", "PBEsol": "2.7e-5, 7.1e-2, 5.7e2, 8.4e4", "RPBE": "1.8e-1, 8.0e1, 8.6e4, 4.1e6", "fastest_over_slowest": "6.6e3, 1.1e3, 1.5e2, 49"}}, "sites_and_saddles_in_r²SCAN+rVV10": {"terrace site": {"nearest_neighbours_A": "2 W at 2.59, 1 W at 2.97, 1 W at 2.99", "distance_beyond_the_edge's_row_A": -3.76, "height_over_the_edge's_row_A": 2.12, "most_displaced_atom_of_the_slab": "W, by 0.06 Å", "adatom's_Bader_charge_e": 0.33, "adatom's_Hirshfeld_moment_muB": 3.86, "cell's_moment_muB": 3.22, "change_in_the_work_function_eV": -0.51, "atoms_around_the_adatom_A": "Cr 0.00 0.00 0.00; W -0.93 -1.65 -1.77; W 0.91 0.91 -2.25; W 1.82 -1.59 -1.73; W -1.84 0.87 -2.19; W -0.04 -0.81 -4.13"}, "saddle on the terrace": {"energy_over_the_terrace_site_eV": 0.408, "nearest_neighbours_A": "1 W at 2.61, 1 W at 2.62", "distance_beyond_the_edge's_row_A": -3.77, "height_over_the_edge's_row_A": 2.28, "most_displaced_atom_of_the_slab": "W, by 0.05 Å", "adatom's_Bader_charge_e": 0.38, "adatom's_Hirshfeld_moment_muB": 4.25, "cell's_moment_muB": 3.78, "change_in_the_work_function_eV": -0.54, "adatom's_rough_share_of_the_motion_along_the_path": 0.98, "atoms_around_the_adatom_A": "Cr 0.00 0.00 0.00; W -0.49 0.87 -2.41; W 0.48 -1.70 -1.93; W 2.25 0.83 -2.37; W -2.25 -1.64 -1.90; W -3.21 0.85 -2.37; W 3.20 -1.66 -1.91"}, "site at the brink": {"energy_over_the_terrace_site_eV": 0.193, "nearest_neighbours_A": "1 W at 2.62, 1 W at 2.64, 1 W at 2.93, 1 W at 3.09", "distance_beyond_the_edge's_row_A": -1.27, "height_over_the_edge's_row_A": 2.14, "most_displaced_atom_of_the_slab": "W, by 0.06 Å", "adatom's_Bader_charge_e": 0.32, "adatom's_Hirshfeld_moment_muB": 4.05, "cell's_moment_muB": 3.8, "change_in_the_work_function_eV": -0.47, "atoms_around_the_adatom_A": "Cr 0.00 0.00 0.00; W 1.01 0.85 -2.26; W -0.83 -1.68 -1.86; W -1.74 0.82 -2.22; W 1.90 -1.62 -1.82; W 0.02 -0.90 -4.13"}, "saddle of the descent by a hop": {"energy_over_the_terrace_site_eV": 1.007, "nearest_neighbours_A": "1 W at 2.71, 1 W at 2.72", "distance_beyond_the_edge's_row_A": 1.06, "height_over_the_edge's_row_A": 2.11, "most_displaced_atom_of_the_slab": "W, by 0.03 Å", "adatom's_Bader_charge_e": 0.28, "adatom's_Hirshfeld_moment_muB": 4.63, "cell's_moment_muB": 4.94, "change_in_the_work_function_eV": -0.57, "adatom's_rough_share_of_the_motion_along_the_path": 1.0, "atoms_around_the_adatom_A": "Cr 0.00 0.00 0.00; W -1.34 0.65 -2.26; W 1.39 0.64 -2.24; W 0.43 3.12 -2.67; W 0.37 -1.17 -4.00; W -4.09 0.65 -2.26; W 4.09 0.64 -2.25; W -2.30 3.13 -2.67"}, "site at the step's foot": {"energy_over_the_terrace_site_eV": -0.489, "nearest_neighbours_A": "1 W at 2.63, 1 W at 2.73, 1 W at 2.76, 1 W at 2.96", "distance_beyond_the_edge's_row_A": 2.63, "height_over_the_edge's_row_A": 0.04, "most_displaced_atom_of_the_slab": "W, by 0.07 Å", "adatom's_Bader_charge_e": 0.41, "adatom's_Hirshfeld_moment_muB": 3.86, "cell's_moment_muB": 3.84, "change_in_the_work_function_eV": -0.16, "atoms_around_the_adatom_A": "Cr 0.00 0.00 0.00; W 0.98 0.78 -2.31; W -0.87 -1.79 -1.87; W -0.81 2.59 -0.50; W -1.79 0.75 -2.24; W 1.87 -1.75 -1.86; W 1.92 2.53 -0.52"}, "saddle along the step's foot": {"energy_over_the_terrace_site_eV": -0.12, "nearest_neighbours_A": "1 W at 2.66, 1 W at 2.74, 1 W at 2.76", "distance_beyond_the_edge's_row_A": 2.69, "height_over_the_edge's_row_A": 0.2, "most_displaced_atom_of_the_slab": "W, by 0.05 Å", "adatom's_Bader_charge_e": 0.44, "adatom's_Hirshfeld_moment_muB": 4.14, "cell's_moment_muB": 4.37, "change_in_the_work_function_eV": -0.2, "adatom's_rough_share_of_the_motion_along_the_path": 0.99, "atoms_around_the_adatom_A": "Cr 0.00 0.00 0.00; W -0.48 0.81 -2.49; W 0.46 -1.75 -2.06; W 0.53 2.61 -0.70; W 2.26 0.80 -2.43; W -2.20 2.59 -0.69; W -2.27 -1.72 -2.03; W -3.21 0.80 -2.43; W 3.19 -1.73 -2.05"}}, "clean_surface": {"work_function_eV": {"r²SCAN+rVV10": 4.75, "PBEsol": 4.71, "RPBE": 4.47}, "largest_Hirshfeld_moment_of_an_atom_muB": {"r²SCAN+rVV10": 0.26, "PBEsol": 0.0, "RPBE": 0.0}}, "free_atom": {"moment_muB": {"r²SCAN+rVV10": 6.0, "PBEsol": 6.0, "RPBE": 6.0}}, "notes_on_the_results": {"doubts": ["The methods give the adatom unlike spins at its lowest site, with 3.9 μB in r²SCAN+rVV10, 2.7 μB in PBEsol and 3.4 μB in RPBE.", "The clean slab is magnetic in r²SCAN+rVV10 (up to 0.26 μB on an atom), but not in PBEsol and RPBE. That magnetism may be an error of the functional, which its values then carry."]}, "run_times": ["r²SCAN+rVV10 relaxation of a bulk metal in the DFT code (1 atoms): 9 s on 8 vCPUs (AMD EPYC).", "r²SCAN+rVV10 relaxation of a clean slab (80 atoms): 2,432 s on 16 vCPUs (AMD EPYC).", "search for sites and paths on the learned potential PET-OMat-S v1.0.0 (81 atoms): 238 s on 8 vCPUs (AMD EPYC).", "r²SCAN+rVV10 single points that steer the search in the DFT code, 9 runs (81 atoms): 798 to 2,761 s each on 16 vCPUs (AMD EPYC, AMD EPYC 9755, Intel Xeon).", "search for sites and paths on the learned potential PET-OMat-S v1.0.0, corrected to the DFT points so far, 4 runs (81 atoms): 570 to 2,588 s each on 8 vCPUs (AMD EPYC, Intel Xeon).", "r²SCAN+rVV10 points that settle a minimum, and its search for lower states, in the DFT code, 2 runs (81 atoms): 3,817 to 6,345 s each on 16 vCPUs (Intel Xeon).", "r²SCAN+rVV10 points that settle a saddle, and its search for lower states, in the DFT code (81 atoms): 8,866 s on 16 vCPUs (Intel Xeon).", "r²SCAN+rVV10 points that settle a saddle, and its search for lower states, in the DFT code, 12 runs (81 atoms): 61 to 404 s each on one H100.", "r²SCAN+rVV10 points that settle a minimum, and its search for lower states, in the DFT code, 14 runs (81 atoms): 112 to 248 s each on one H100.", "search for sites and paths on the learned potential PET-OMat-S v1.0.0, corrected to the DFT points so far, 4 runs (81 atoms): 690 to 5,404 s each on 16 vCPUs (Intel Xeon).", "r²SCAN+rVV10 single points that steer the search in the DFT code, 3 runs (81 atoms): 31 to 54 s each on one H100.", "search for sites and paths on the learned potential PET-MAD-S v1.6.0, corrected to the DFT points so far (81 atoms): 756 s on 16 vCPUs (Intel Xeon).", "search for sites and paths on the learned potential PET-MAD-S v1.6.0, corrected to the DFT points so far (81 atoms): 240 s on 8 vCPUs (AMD EPYC).", "r²SCAN+rVV10 single point of a clean slab, with the search for lower states, in the DFT code (80 atoms): 4,054 s on 16 vCPUs (AMD EPYC).", "r²SCAN+rVV10 states of a free atom in the DFT code (1 atoms): 31 s on 8 vCPUs (AMD EPYC).", "r²SCAN+rVV10 single points for the adatom's vibrations in the DFT code, 2 runs (81 atoms): 2,305 to 3,389 s each on 16 vCPUs (AMD EPYC 9755, Intel Xeon Platinum 8488C).", "r²SCAN+rVV10 single points for the adatom's vibrations in the DFT code, 4 runs (81 atoms): 60 to 79 s each on one H100.", "PBEsol relaxation of a bulk metal in the DFT code (1 atoms): 8 s on 8 vCPUs (AMD EPYC).", "PBEsol relaxation of a clean slab, 2 runs (80 atoms): 50 to 360 s each on 16 vCPUs (AMD EPYC).", "PBEsol single point of a clean slab, with the search for lower states, in the DFT code (80 atoms): 309 s on 16 vCPUs (AMD EPYC).", "PBEsol states of a free atom in the DFT code (1 atoms): 10 s on 8 vCPUs (AMD EPYC).", "PBEsol points that settle a minimum, and its search for lower states, in the DFT code, 3 runs (81 atoms): 56 to 125 s each on one H100.", "PBEsol points that settle a saddle, and its search for lower states, in the DFT code, 3 runs (81 atoms): 49 to 78 s each on one H100.", "RPBE relaxation of a bulk metal in the DFT code (1 atoms): 7 s on 8 vCPUs (AMD EPYC).", "RPBE relaxation of a clean slab, 2 runs (80 atoms): 54 to 325 s each on 16 vCPUs (AMD EPYC).", "RPBE single point of a clean slab, with the search for lower states, in the DFT code (80 atoms): 349 s on 16 vCPUs (AMD EPYC).", "RPBE states of a free atom in the DFT code (1 atoms): 10 s on 8 vCPUs (AMD EPYC).", "RPBE points that settle a minimum, and its search for lower states, in the DFT code, 3 runs (81 atoms): 61 to 72 s each on one H100.", "RPBE points that settle a saddle, and its search for lower states, in the DFT code, 3 runs (81 atoms): 59 to 86 s each on one H100."]}